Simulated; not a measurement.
{"formula": "Mg2Pd6Cu", "space_group": "P4_2/mnm", "property": "plasma frequency and Fermi velocity", "method": {"name": "r²SCAN", "program": "The DFT code and BoltzTraP2 26.3.1", "known_error": "In our tests on 28 metals, its plasma frequencies missed the measured ones by 13% in the median and were mostly too high, most of all in the magnets Fe and FeSn, at 1.7 and 2.6 times the measured."}, "notes": ["BoltzTraP2 interpolated the bands from 1296 irreducible k-points. The sums over the Fermi surface are at 300 K, without spin–orbit coupling. The plasma frequency is Drude's, unscreened. All electrons are taken to have one mean free path λ, which isn't calculated. Correlations that make electrons heavier are left out."], "structure": {"cell": {"a": 8.057, "c": 4.09}, "sites": [["Mg", "4f", 0.3097, 0.3097, 0], ["Pd", "4g", 0.363, 0.637, 0], ["Pd", "8i", 0.0204, 0.6712, 0], ["Cu", "2a", 0, 0, 0]], "relaxed_in": "r²SCAN", "starting_structure": "a calculated one from the Alexandria database"}, "values": {"plasma_frequency_eV": 4.24, "rms_fermi_velocity_1e5_m_per_s": 7.36, "resistivity_times_mean_free_path_1e-16_ohm_m2": 20.5, "lowest_plasma_frequency_eV": 2.87, "highest_plasma_frequency_eV": 4.77, "resistivity_times_mean_free_path_along_best_axis_1e-16_ohm_m2": 16.3, "resistivity_times_mean_free_path_along_worst_axis_1e-16_ohm_m2": 43.1}, "ground_state": {"method": "r²SCAN", "program": "dft", "energy_above_hull_meV_per_atom": 4, "magnetic_order": "none"}, "notes_on_the_results": {"notes": ["The plasma frequency is 4.77 eV in the ab plane and 2.87 along c, with a root mean square of 4.24. On their own k-mesh, these sums have 0.19 states per eV and atom at the Fermi level.", "The resistivity times λ is 16.3 × 10⁻¹⁶ Ω m² in the ab plane and 43.1 along c, with a harmonic mean of 20.5."]}, "run_times": {"this_property": ["r²SCAN single point with band energies, 11 runs (18 atoms, 160 k-points): from 12 s (bands at 90 k-points) to 67 s (bands at 320 k-points) on 16 vCPUs, summing to 6.3 min.", "BoltzTraP2, band interpolation and Boltzmann transport, 5 runs (18 atoms, 10 bands): from 9 s (42 irreducible k-points) to 23 s (1,296 irreducible k-points) on 4 vCPUs (AMD EPYC), summing to 66 s.", "Together these used 1.7 vCPU-hours."]}}